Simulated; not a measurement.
{"material": "amorphous Zn₆₃In₂₆Sn₁₁ oxide", "nominal_atomic_percent": {"In": 11.61, "O": 55.36, "Sn": 4.91, "Zn": 28.12}, "how_its_cells_were_made": "The learned potential PET-MAD-S 1.6 cooled 6 melts of about 103 atoms (starting temperature 2800 to 3300 K) at 61 to 73 K/ps, with its pressure corrected to DFT's, to 45% of their starting temperature, and then to 300 K in a few ps. VASP, in r²SCAN+rVV10 without spin, then relaxed each glass's atoms and volume at 0 K. Springs kept the hot anions from pairing. So fast a quench leaves more disorder than a real glass has, and the composition may really crystallise or unmix.", "cell": "Number 4 of 6. One cell's values scatter about the glass's.", "atoms_in_the_cell": {"In": 12, "O": 57, "Sn": 5, "Zn": 29}, "structure": {"method": "A learned potential's quench, last relaxed in r²SCAN+rVV10 by our DFT code.", "cubic_cell_side_angstrom": 10.808, "positions_angstrom": {"In": [[2.58, 6.94, 7.62], [1.98, 9.41, 5.59], [9.59, 0.84, 4.99], [6.21, 7.91, 1.67], [4.04, 1.65, 0.31], [0.93, 6.56, 10.78], [6.62, 10.59, 10.4], [3.03, 6.51, 4.51], [2.06, 9.33, 2.37], [9.09, 2.71, 7.68], [4.83, 0.84, 7.49], [0.94, 3.64, 6.1]], "O": [[10.29, 2.93, 4.71], [8.43, 1.53, 3.12], [7.5, 4.01, 0.82], [2.04, 5.4, 2.98], [5.63, 4.19, 2.73], [8.08, 1.58, 6.29], [3.64, 0.8, 9.2], [10.54, 8.15, 10.07], [9.04, 6.86, 7.71], [1.58, 8.01, 3.94], [8.06, 7.41, 0.21], [4.18, 5.43, 8.32], [9.26, 2.17, 9.72], [9.6, 4.59, 2.72], [1.67, 5.69, 6.04], [3.58, 7.96, 6.02], [6.14, 9.78, 2.94], [3.35, 2.46, 2.05], [5.34, 2.78, 6.94], [0.49, 2.38, 1.46], [6.67, 0.87, 8.69], [4.51, 5.12, 5.1], [7.31, 4.64, 5.3], [2.38, 4.99, 0.45], [1.44, 5.77, 8.9], [5.43, 9.06, 0.09], [10.04, 4.48, 7.07], [2.46, 7.87, 0.85], [0.7, 0.03, 9.44], [0.18, 1.79, 7.17], [6.43, 7.43, 8.16], [7.58, 4.05, 8.62], [5.16, 6.35, 0.47], [8.84, 9.75, 8.49], [2.77, 0.38, 6.7], [2.92, 10.68, 0.85], [8.51, 10.39, 0.47], [2.62, 2.97, 4.85], [2.54, 3.23, 7.62], [8.62, 8.85, 2.69], [5.65, 1.87, 4.04], [10.4, 6.9, 1.64], [0.62, 0.01, 4.71], [6.81, 7.37, 5.12], [3.12, 10.42, 3.89], [4.67, 7.01, 3.09], [4.63, 3.51, 10.11], [10.01, 5.03, 10.52], [0.91, 8.29, 7.07], [3.73, 8.29, 8.79], [8.44, 9.83, 5.32], [1.66, 2.62, 9.92], [9.86, 6.52, 4.79], [5.81, 10.09, 6.47], [6.18, 1.54, 0.72], [0.25, 10.02, 1.61], [7.39, 6.4, 2.59]], "Sn": [[8.7, 5.6, 1.26], [1.8, 1.31, 8.29], [2.8, 4.29, 9.4], [9.65, 8.72, 1.0], [6.1, 5.75, 4.01]], "Zn": [[6.81, 2.55, 2.43], [2.13, 1.19, 4.64], [5.69, 4.11, 8.38], [3.43, 9.25, 10.43], [10.67, 6.6, 6.57], [1.9, 3.73, 1.97], [1.09, 0.68, 0.62], [0.37, 6.36, 3.36], [7.69, 10.54, 7.13], [6.68, 2.72, 5.48], [9.17, 4.63, 4.68], [9.55, 0.3, 9.74], [8.16, 7.97, 9.08], [5.11, 6.99, 9.51], [10.8, 9.16, 8.46], [6.53, 9.31, 4.8], [5.06, 8.46, 7.2], [10.69, 3.21, 10.61], [8.85, 8.09, 4.44], [4.17, 3.22, 3.62], [3.46, 6.32, 1.58], [4.82, 0.26, 3.5], [7.93, 10.63, 2.52], [5.58, 4.52, 0.78], [9.27, 5.29, 8.76], [3.83, 3.81, 6.28], [7.39, 2.7, 10.18], [9.96, 2.7, 2.75], [7.43, 6.44, 6.71]]}}, "density": {"method": "The volume that VASP's r²SCAN+rVV10 gave after the learned potential's quench.", "known_error": "It was 4% from the measured density (root mean square) in 45 oxide glasses and dense films.", "g_per_cm3": 6.29}, "thermal_conductivity": {"method": "Calculated by the harmonic theory of Allen and Feldman, in r²SCAN+rVV10 without spin, by our plane-wave PAW DFT code. That relaxed the cell's atoms again at its volume, to 0.003 eV/Å, and found its force constants by perturbation theory, at 500 eV and Γ. They were interpolated to 4×4×4 wavevectors, with the long-ranged forces of the Born charges. A mode's diffusivity sums its couplings to the others by the heat flux, and we gave that sum's delta function a Gaussian's standard deviation of 0.93 meV, which is four spacings of the lower half of the modes. The modes have Bose–Einstein statistics, and the structure is frozen at every temperature. Anharmonicity, the long free paths of sound waves, any electrons' heat and a film's interfaces are left out.", "known_error": "It usually reads low, and it failed its check on films. For about 55 bulk oxide glasses at room temperature, it gave a median 0.8 of the measured value, and 0.65 to 1.1 for eight in ten. About a quarter of those were measured as diffusivities, which we multiplied by our own heat capacities. For 19 oxide and nitride films the median was 0.8 too, but that range was 0.5 to 1.6, and it predicted the changes between one laboratory's films no better than assuming none. In–Zn and In–Ga–Zn oxides read 0.45 to 0.75, and no oxide of Hf or Zr could be checked. Other temperatures are nearly unchecked, and the cold values can be much lower still, as Si₃N₄'s was at 100 K.", "at_300_k_w_per_m_k": 0.83, "along_x_y_and_z_at_300_k_w_per_m_k": [0.822, 0.831, 0.837], "by_temperature_w_per_m_k": {"100 K": 0.478, "150 K": 0.622, "200 K": 0.719, "250 K": 0.785, "300 K": 0.83, "400 K": 0.884, "500 K": 0.912, "600 K": 0.929}}, "dielectric_response": {"method": "Perturbation theory in r²SCAN+rVV10 by our DFT code, on a shifted 2×2×2 mesh, with the ions' part from the harmonic modes at Γ. One soft mode can dominate that part in a cell.", "known_error": "These weren't themselves checked against measurements. In 356 oxide cells both constants were a median 2% above those of a method in VASP, whose static constant erred by about 25% against measured oxides. That one was 1.6 to 1.8 times too high for five of nine films with much La or Zr, and only 0.4 to 0.6 of the four highest measured constants, those of Nb₂O₅, SrTa₂O₆, LaLuO₃ and a bismuth borate.", "electronic_dielectric_constant": 4.42, "static_dielectric_constant": 14.3, "mean_born_charges_e": {"In": 3.24, "O": -2.12, "Sn": 3.98, "Zn": 2.15}}, "run_times": ["r²SCAN+rVV10 relaxation, perturbation theory with a field and Allen–Feldman sums in our DFT code (103 atoms): 667 s on 16 vCPUs (AMD EPYC)."]}